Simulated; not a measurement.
{"formula": "SrCa2Cu6", "space_group": "P6/mmm", "property": "orbital make-up of the electronic states", "method": {"name": "r²SCAN, with Löwdin's projections of the states", "program": "our DFT code", "known_error": "In our tests on 61 crystals, our DFT code and VASP agreed within 0.05 eV on a centre and 1 point on a share nine times in ten, but another choice of orbitals often changes a share by 10 to 60% of itself, and typically moves a centre by 0.1 eV, or by 0.3 for an early metal's d and 0.7 for a metal's p."}, "notes": ["Our DFT code projects the states on free atoms' orbitals, made orthogonal by Löwdin's method, and our own script averages over energy, so counts and shares are approximate.", "A shell's centre is the mean energy of the middle 80% of its filled states, over all its element's atoms, and its marks are the means around their 10% and 90% points. Its count includes its share of the bonds, so a formally empty shell has one too.", "Energies are from the Fermi level, and states are counted down to −12 eV. A shell may have gaps between its marks, so its centre is a mean and needn't be a level. Weight in a distant band can pull a mark far out, and the centre too.", "Densities of states are of both spins, and are converged to about 5%, except beside narrow peaks and in dips. Those at the Fermi level are averaged over about 0.1 eV, so beside a steep edge they take in its tail.", "The empty d shells of Sr and Ca are projected on for the shares, and not for the counts.", "The d shells of Sr and Ca are wide enough to take in part of the neighbours' states, so their weight at the Fermi level can be too high."], "caution": "Some of these results are doubtful; see the notes after them.", "structure": {"cell": {"a": 7.263, "c": 3.981}, "sites": [["Sr", "1a", 0, 0, 0], ["Ca", "2c", "1/3", "2/3", 0], ["Cu", "6k", 0.3362, 0, 0.5]], "relaxed_in": "r²SCAN", "starting_structure": "a calculated one from the Alexandria database"}, "values": {"filled_shells": {"Cu 3d": {"electrons_per_atom": 9.9, "centre_eV": -2.99, "lower_mark_eV": -3.7, "upper_mark_eV": -2.2}}, "states_at_the_fermi_level_per_eV_per_atom": 0.39, "mean_states_per_eV_per_atom_in_ranges_from_the_fermi_level": {"−1.5 to 0 eV": 0.34, "−0.3 to 0 eV": 0.33, "0 to 0.3 eV": 0.45, "0 to 1.5 eV": 0.57}, "shares_at_the_fermi_level_percent": {"Ca 3d": 19, "Sr 4d": 13, "Cu 3d": 11, "the rest": 58}, "states_at_the_fermi_level_per_eV_per_atom_of_its_element": {"Sr 4d": 0.45, "Ca 3d": 0.33, "Cu 3d": 0.062}}, "ground_state": {"method": "r²SCAN", "program": "our DFT code", "energy_above_hull_meV_per_atom": 56, "magnetic_order": "none"}, "notes_on_the_results": {"notes": ["Within 1.5 eV of the Fermi level the density of states, per eV and atom and averaged over about 0.1 eV, is highest (0.72) at +1.35 eV. Within 1.5 eV of the Fermi level it is lowest (0.27) at −0.35 eV.", "The rest of the states lies in shells that aren't named, such as most elements' outer s, or in no orbital, as between the atoms. At the Fermi level it is so large that the named shells are a poor description. Most metals' empty p shells aren't projected on, so their neighbours' counts and shares take in part of that weight."]}, "run_times": {"this_property": ["Our DFT code, r²SCAN single point with density of states, 2 runs (9 atoms, 324 k-points, 2,057-point k-mesh for the density of states): 13 to 14 s each on 16 vCPUs (AMD EPYC).", "Of these, the runs added for the analysis of the shells (methods run: r²SCAN) used 3.5 vCPU-minutes.", "Of these, the runs added for the analysis of the Fermi level (methods run: r²SCAN) used 3.7 vCPU-minutes.", "A calculation may also rest on runs that weren't added for it."]}}